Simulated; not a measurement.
{"series": "on several surfaces: first SiCl₄ binds at X–H and loses Cl as HCl; then H₂O replaces the grafted group's Cl with OH, releasing HCl (three times); and in this step the grafted group loses OH as H₂O to another X–H", "what_changes": "the surface", "about": "These values are gathered from the members' own records, and the series may have further members that aren't given here. A pair of members is compared in the methods that have both. The methods disagree on it if two put it in opposite orders, each by more than any stated margin, and it's otherwise too close to tell if one is within that margin. Signs are counted likewise. A percentage is null where the mean size is within the margin. Agreement between methods doesn't show that they're right.", "quantities": [{"quantity": "the barrier from the lowest earlier minimum on the surface to the saddle, in eV", "methods_and_checks": [{"for": ["amorphous SiO₂ with 4.1 OH per nm²"], "about": "Plane-wave PAW DFT on slabs in VASP 6.6.1, with no zero-point terms. A learned potential proposed the structures, r²SCAN+rVV10 converged them, and any other method is a single point on those. This sort of step hasn't been checked against measurements. Where 17 of our saddles' energies from the gas were set against experiments, mostly for small molecules on silicon and metals, r²SCAN+rVV10 was off by 0.38 eV on average (70% of their mean size), and too low in 16. On the same structures the error was 0.30 eV (55%) in rev-vdW-DF2, 0.28 eV (51%) in RPBE. These checks, and any counts of repeated searches, are from calculations in our DFT code, another code. On our DFT code's structures for 81 cases, VASP's barriers and energies differed from that code's by a mean 0.016 eV in r²SCAN+rVV10 (1.4% of their mean size), by 0.009 eV or less in HSE06-D3(BJ) and RPBE (under 1%), and by 0.031 eV in rev-vdW-DF2 (3%). In the 38 quickest of 64 cases that were repeated whole, r²SCAN+rVV10's values differed by a median 0.013 eV (1%). But three of those searches ended with another path or site, and had values up to fourfold, or 1.5 eV, apart. RPBE has no dispersion term, so can put a state that dispersion binds, as it does a large adsorbed molecule, far too high. The methods' agreement is therefore also counted without it. A value “on a cluster” is a hybrid's on the slab, corrected to the named method on a cluster that is cut from it, and so isn't independent of that hybrid's."}, {"for": ["hydroxylated α-Al₂O₃(0001), with 15.3 bridging OH per nm²"], "about": "Plane-wave PAW DFT on slabs in VASP 6.6.1, with no zero-point terms. A learned potential proposed the structures, r²SCAN+rVV10 converged them, and any other method is a single point on those. This sort of step hasn't been checked against measurements. Where 17 of our saddles' energies from the gas were set against experiments, mostly for small molecules on silicon and metals, r²SCAN+rVV10 was off by 0.38 eV on average (70% of their mean size), and too low in 16. On the same structures the error was 0.30 eV (55%) in rev-vdW-DF2, 0.28 eV (51%) in RPBE. These checks, and any counts of repeated searches, are from calculations in our DFT code, another code. On our DFT code's structures for 81 cases, VASP's barriers and energies differed from that code's by a mean 0.016 eV in r²SCAN+rVV10 (1.4% of their mean size), by 0.009 eV or less in HSE06-D3(BJ) and RPBE (under 1%), and by 0.031 eV in rev-vdW-DF2 (3%). In the 38 quickest of 64 cases that were repeated whole, r²SCAN+rVV10's values differed by a median 0.013 eV (1%). But three of those searches ended with another path or site, and had values up to fourfold, or 1.5 eV, apart. RPBE has no dispersion term, so can put a state that dispersion binds, as it does a large adsorbed molecule, far too high. The methods' agreement is therefore also counted without it."}], "members": [{"member": "amorphous SiO₂ with 4.1 OH per nm²", "note": "Its first exchange was kept to paired silanols, and so may be at another site than that exchange's own record has. It lies at whichever site of one amorphous patch its own search chose, so a difference from another member can be that of their sites.", "r²SCAN+rVV10": 1.05, "CCSD(T) on a cluster": 1.21, "HSE06-D3(BJ)": 1.12, "rev-vdW-DF2": 1.0, "RPBE": 1.29, "ωB97M-V on a cluster": 1.17}, {"member": "hydroxylated α-Al₂O₃(0001), with 15.3 bridging OH per nm²", "r²SCAN+rVV10": 1.39, "HSE06-D3(BJ)": 1.38, "rev-vdW-DF2": 1.22, "RPBE": 1.29}], "agreement": {"margin": 0.03, "all methods but CCSD(T) on a cluster and RPBE and ωB97M-V on a cluster": {"on_each_member's_sign": {"agree": 2, "disagree": 0}, "on_each_pair's_order": {"agree": 1, "disagree": 0}}, "all methods": {"on_each_member's_sign": {"agree": 2, "disagree": 0}, "on_each_pair's_order": {"agree": 0, "disagree": 0, "too_close_to_tell": 1}}, "HSE06-D3(BJ) against r²SCAN+rVV10": {"on_each_member's_sign": {"agree": 2, "disagree": 0}, "on_each_pair's_order": {"agree": 1, "disagree": 0}, "mean_difference": 0.03, "mean_absolute_difference_as_percent_of_the_mean_size": 3.3, "mean_absolute_difference_in_changes_between_members_as_percent_of_their_mean_size": 23.5}, "rev-vdW-DF2 against r²SCAN+rVV10": {"on_each_member's_sign": {"agree": 2, "disagree": 0}, "on_each_pair's_order": {"agree": 1, "disagree": 0}, "mean_difference": -0.11, "mean_absolute_difference_as_percent_of_the_mean_size": 9.0, "mean_absolute_difference_in_changes_between_members_as_percent_of_their_mean_size": 35.3}, "RPBE against r²SCAN+rVV10": {"on_each_member's_sign": {"agree": 2, "disagree": 0}, "on_each_pair's_order": {"agree": 0, "disagree": 0, "too_close_to_tell": 1}, "mean_difference": 0.07, "mean_absolute_difference_as_percent_of_the_mean_size": 13.9, "mean_absolute_difference_in_changes_between_members_as_percent_of_their_mean_size": 100.0}}}, {"quantity": "the largest rise on the whole way from the reactants to the products, any desorption included, in eV", "methods_and_checks": [{"for": ["amorphous SiO₂ with 4.1 OH per nm²"], "about": "Plane-wave PAW DFT on slabs in VASP 6.6.1, with no zero-point terms. A learned potential proposed the structures, r²SCAN+rVV10 converged them, and any other method is a single point on those. This sort of step hasn't been checked against measurements. Where 17 of our saddles' energies from the gas were set against experiments, mostly for small molecules on silicon and metals, r²SCAN+rVV10 was off by 0.38 eV on average (70% of their mean size), and too low in 16. On the same structures the error was 0.30 eV (55%) in rev-vdW-DF2, 0.28 eV (51%) in RPBE. These checks, and any counts of repeated searches, are from calculations in our DFT code, another code. On our DFT code's structures for 81 cases, VASP's barriers and energies differed from that code's by a mean 0.016 eV in r²SCAN+rVV10 (1.4% of their mean size), by 0.009 eV or less in HSE06-D3(BJ) and RPBE (under 1%), and by 0.031 eV in rev-vdW-DF2 (3%). In the 38 quickest of 64 cases that were repeated whole, r²SCAN+rVV10's values differed by a median 0.013 eV (1%). But three of those searches ended with another path or site, and had values up to fourfold, or 1.5 eV, apart. RPBE has no dispersion term, so can put a state that dispersion binds, as it does a large adsorbed molecule, far too high. The methods' agreement is therefore also counted without it. A value “on a cluster” is a hybrid's on the slab, corrected to the named method on a cluster that is cut from it, and so isn't independent of that hybrid's."}, {"for": ["hydroxylated α-Al₂O₃(0001), with 15.3 bridging OH per nm²"], "about": "Plane-wave PAW DFT on slabs in VASP 6.6.1, with no zero-point terms. A learned potential proposed the structures, r²SCAN+rVV10 converged them, and any other method is a single point on those. This sort of step hasn't been checked against measurements. Where 17 of our saddles' energies from the gas were set against experiments, mostly for small molecules on silicon and metals, r²SCAN+rVV10 was off by 0.38 eV on average (70% of their mean size), and too low in 16. On the same structures the error was 0.30 eV (55%) in rev-vdW-DF2, 0.28 eV (51%) in RPBE. These checks, and any counts of repeated searches, are from calculations in our DFT code, another code. On our DFT code's structures for 81 cases, VASP's barriers and energies differed from that code's by a mean 0.016 eV in r²SCAN+rVV10 (1.4% of their mean size), by 0.009 eV or less in HSE06-D3(BJ) and RPBE (under 1%), and by 0.031 eV in rev-vdW-DF2 (3%). In the 38 quickest of 64 cases that were repeated whole, r²SCAN+rVV10's values differed by a median 0.013 eV (1%). But three of those searches ended with another path or site, and had values up to fourfold, or 1.5 eV, apart. RPBE has no dispersion term, so can put a state that dispersion binds, as it does a large adsorbed molecule, far too high. The methods' agreement is therefore also counted without it."}], "members": [{"member": "amorphous SiO₂ with 4.1 OH per nm²", "note": "Its first exchange was kept to paired silanols, and so may be at another site than that exchange's own record has. It lies at whichever site of one amorphous patch its own search chose, so a difference from another member can be that of their sites.", "r²SCAN+rVV10": 1.05, "CCSD(T) on a cluster": 1.21, "HSE06-D3(BJ)": 1.12, "rev-vdW-DF2": 1.0, "RPBE": 1.29, "ωB97M-V on a cluster": 1.17}, {"member": "hydroxylated α-Al₂O₃(0001), with 15.3 bridging OH per nm²", "r²SCAN+rVV10": 1.39, "HSE06-D3(BJ)": 1.38, "rev-vdW-DF2": 1.25, "RPBE": 1.29}], "agreement": {"margin": 0.03, "all methods but CCSD(T) on a cluster and RPBE and ωB97M-V on a cluster": {"on_each_member's_sign": {"agree": 2, "disagree": 0}, "on_each_pair's_order": {"agree": 1, "disagree": 0}}, "all methods": {"on_each_member's_sign": {"agree": 2, "disagree": 0}, "on_each_pair's_order": {"agree": 0, "disagree": 0, "too_close_to_tell": 1}}, "HSE06-D3(BJ) against r²SCAN+rVV10": {"on_each_member's_sign": {"agree": 2, "disagree": 0}, "on_each_pair's_order": {"agree": 1, "disagree": 0}, "mean_difference": 0.03, "mean_absolute_difference_as_percent_of_the_mean_size": 3.3, "mean_absolute_difference_in_changes_between_members_as_percent_of_their_mean_size": 23.5}, "rev-vdW-DF2 against r²SCAN+rVV10": {"on_each_member's_sign": {"agree": 2, "disagree": 0}, "on_each_pair's_order": {"agree": 1, "disagree": 0}, "mean_difference": -0.095, "mean_absolute_difference_as_percent_of_the_mean_size": 7.8, "mean_absolute_difference_in_changes_between_members_as_percent_of_their_mean_size": 26.5}, "RPBE against r²SCAN+rVV10": {"on_each_member's_sign": {"agree": 2, "disagree": 0}, "on_each_pair's_order": {"agree": 0, "disagree": 0, "too_close_to_tell": 1}, "mean_difference": 0.07, "mean_absolute_difference_as_percent_of_the_mean_size": 13.9, "mean_absolute_difference_in_changes_between_members_as_percent_of_their_mean_size": 100.0}}}, {"quantity": "the reaction energy, in eV", "methods_and_checks": [{"for": ["amorphous SiO₂ with 4.1 OH per nm²"], "about": "Plane-wave PAW DFT on slabs in VASP 6.6.1, with no zero-point terms. A learned potential proposed the structures, r²SCAN+rVV10 converged them, and any other method is a single point on those. This sort of step hasn't been checked against measurements. Where 17 of our saddles' energies from the gas were set against experiments, mostly for small molecules on silicon and metals, r²SCAN+rVV10 was off by 0.38 eV on average (70% of their mean size), and too low in 16. On the same structures the error was 0.30 eV (55%) in rev-vdW-DF2, 0.28 eV (51%) in RPBE. These checks, and any counts of repeated searches, are from calculations in our DFT code, another code. On our DFT code's structures for 81 cases, VASP's barriers and energies differed from that code's by a mean 0.016 eV in r²SCAN+rVV10 (1.4% of their mean size), by 0.009 eV or less in HSE06-D3(BJ) and RPBE (under 1%), and by 0.031 eV in rev-vdW-DF2 (3%). In the 38 quickest of 64 cases that were repeated whole, r²SCAN+rVV10's values differed by a median 0.013 eV (1%). But three of those searches ended with another path or site, and had values up to fourfold, or 1.5 eV, apart. RPBE has no dispersion term, so can put a state that dispersion binds, as it does a large adsorbed molecule, far too high. The methods' agreement is therefore also counted without it. A value “on a cluster” is a hybrid's on the slab, corrected to the named method on a cluster that is cut from it, and so isn't independent of that hybrid's."}, {"for": ["hydroxylated α-Al₂O₃(0001), with 15.3 bridging OH per nm²"], "about": "Plane-wave PAW DFT on slabs in VASP 6.6.1, with no zero-point terms. A learned potential proposed the structures, r²SCAN+rVV10 converged them, and any other method is a single point on those. This sort of step hasn't been checked against measurements. Where 17 of our saddles' energies from the gas were set against experiments, mostly for small molecules on silicon and metals, r²SCAN+rVV10 was off by 0.38 eV on average (70% of their mean size), and too low in 16. On the same structures the error was 0.30 eV (55%) in rev-vdW-DF2, 0.28 eV (51%) in RPBE. These checks, and any counts of repeated searches, are from calculations in our DFT code, another code. On our DFT code's structures for 81 cases, VASP's barriers and energies differed from that code's by a mean 0.016 eV in r²SCAN+rVV10 (1.4% of their mean size), by 0.009 eV or less in HSE06-D3(BJ) and RPBE (under 1%), and by 0.031 eV in rev-vdW-DF2 (3%). In the 38 quickest of 64 cases that were repeated whole, r²SCAN+rVV10's values differed by a median 0.013 eV (1%). But three of those searches ended with another path or site, and had values up to fourfold, or 1.5 eV, apart. RPBE has no dispersion term, so can put a state that dispersion binds, as it does a large adsorbed molecule, far too high. The methods' agreement is therefore also counted without it."}], "members": [{"member": "amorphous SiO₂ with 4.1 OH per nm²", "note": "Its first exchange was kept to paired silanols, and so may be at another site than that exchange's own record has. It lies at whichever site of one amorphous patch its own search chose, so a difference from another member can be that of their sites.", "r²SCAN+rVV10": 0.6, "HSE06-D3(BJ)": 0.55, "rev-vdW-DF2": 0.56, "RPBE": 0.32}, {"member": "hydroxylated α-Al₂O₃(0001), with 15.3 bridging OH per nm²", "r²SCAN+rVV10": 1.1, "HSE06-D3(BJ)": 0.95, "rev-vdW-DF2": 0.96, "RPBE": 0.42}], "agreement": {"margin": 0.03, "all methods but RPBE": {"on_each_member's_sign": {"agree": 2, "disagree": 0}, "on_each_pair's_order": {"agree": 1, "disagree": 0}}, "all methods": {"on_each_member's_sign": {"agree": 2, "disagree": 0}, "on_each_pair's_order": {"agree": 1, "disagree": 0}}, "HSE06-D3(BJ) against r²SCAN+rVV10": {"on_each_member's_sign": {"agree": 2, "disagree": 0}, "on_each_pair's_order": {"agree": 1, "disagree": 0}, "mean_difference": -0.1, "mean_absolute_difference_as_percent_of_the_mean_size": 11.8, "mean_absolute_difference_in_changes_between_members_as_percent_of_their_mean_size": 20.0}, "rev-vdW-DF2 against r²SCAN+rVV10": {"on_each_member's_sign": {"agree": 2, "disagree": 0}, "on_each_pair's_order": {"agree": 1, "disagree": 0}, "mean_difference": -0.09, "mean_absolute_difference_as_percent_of_the_mean_size": 10.6, "mean_absolute_difference_in_changes_between_members_as_percent_of_their_mean_size": 20.0}, "RPBE against r²SCAN+rVV10": {"on_each_member's_sign": {"agree": 2, "disagree": 0}, "on_each_pair's_order": {"agree": 1, "disagree": 0}, "mean_difference": -0.48, "mean_absolute_difference_as_percent_of_the_mean_size": 56.5, "mean_absolute_difference_in_changes_between_members_as_percent_of_their_mean_size": 80.0}}}]}